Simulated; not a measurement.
{"formula": "Si", "space_group": "Fd-3m", "property": "point defect", "of": {"defect": "In on Si's site"}, "method": {"name": "r²SCAN supercell at one k-point, searched from several starting structures in PBEsol, corrected for its size, and set against HSE06's band edges, with the energies of the states that are stable or nearly so from a larger supercell of 128 atoms", "program": "VASP 6.6.1, with our DFT code for the band edges and the permittivity, and pydefect 0.10.1 for the correction", "known_error": "Twenty-four acceptors' levels were 0.26 eV from measured ones on average, and mostly too deep; formation energies were 0.5 eV off for Schottky and Frenkel pairs, nearly all in halides, and a like calculation of neutral oxygen vacancies was 0.8 eV off; those tests had no larger supercell, with which 21 acceptors' error fell from 0.22 to 0.16 eV."}, "notes": ["Charges from +1 to −1 were calculated, in a supercell of 54 atoms whose images lie 11.5 Å apart. There, at one mean-value k-point, away from Γ, VASP relaxed seven defect structures with PBEsol, and then, with r²SCAN, the best at each charge that the defect held. A relaxation stops, often at its first step in the second functional, once it is predicted to gain under 4 meV more in the first or 8 meV in the second, and that gain is counted. One that runs out of steps may have up to 50 meV left. The size correction (after Kumagai and Oba) uses a static permittivity of 11.7.", "Only the nearest neighbours are listed, so longer bonds may be left out."], "caution": "Some of these results are doubtful; see the notes after them.", "values": {"host_band_gap_eV": 1.15, "stable_charges": [0, -1], "further_charges_may_be_stable": true, "transition_levels": [{"charges": "0/-1", "above_valence_band_eV": 0.24, "below_conduction_band_eV": 0.91}], "formation_energy_with_fermi_level_at_valence_band_top_eV": {"0": 1.79, "-1": 2.03}, "formation_energy_with_fermi_level_in_mid_gap_eV": 1.45, "growth_for_these_energies": {"favours_the_defect": "most", "chemical_potentials_from_elements_at_0_K_eV": {"In": 0.0, "Si": 0.0}, "in_equilibrium_with": ["elemental In"]}, "unpaired_electrons": {"0": 1, "-1": 0}}, "measured": ["Measured on Si (Fd-3m): defect level above the valence band 0.16 eV (for In, 300 K, acceptor).", "Measured on Si (Fd-3m): defect level above the valence band 0.16 eV (for In, deep acceptor).", "Measured on Si (diamond, Fd-3m): defect level above the valence band 0.16 eV (for In, acceptor).", "Measured on Si (Fd-3m): defect level above the valence band 0.157 eV (for In, acceptor, shallow)."], "structure": {"origin_choice": 2, "cell": {"a": 5.444}, "sites": [["Si", "8a", 0.125, 0.125, 0.125]], "relaxed_in": "r²SCAN", "starting_structure": "a measured one from the Crystallography Open Database"}, "ground_state": {"method": "r²SCAN", "program": "our DFT code", "energy_above_hull_meV_per_atom": 0, "magnetic_order": "none"}, "notes_on_the_results": {"notes": ["Aligned by the mean electrostatic potential, HSE06's valence-band top lies 0.27 eV below r²SCAN's, and its conduction-band bottom 0.09 eV above r²SCAN's, whose gap is 0.79 eV with the supercell's settings. Unless it is said below, a deep level stays put while those edges move, so its depth changes by that edge's shift.", "With r²SCAN, VASP also relaxed the states that are stable or nearly so in a larger supercell, of 128 atoms whose images lie 15.4 Å apart, and corrected them likewise. That changed their energies by 0.00 eV at 0 and −0.11 eV at −1. The results include those changes, while the structures, the relaxation that follows a capture and any other state's energy are the first cell's. Counting from the valence-band top, the first cell alone gave (0/−1) at 0.34 eV. A still larger cell might move (0/−1) and the formation energy by up to as much again, either way.", "At a charge of 0 the hole has a wide orbital made of the band's own states, so that hole's energy is counted from the valence-band top, and moves with it from r²SCAN to HSE06.", "At a charge of −1, it has 4 Si at 2.48 Å, where Si had 4 Si at 2.36 Å. At a charge of 0, with one unpaired electron and 51% of the atoms' spin on one In and three Si, it has 4 Si at 2.50 to 2.55 Å, where Si had 4 Si at 2.36 Å.", "The following capture's numbers are only for information, and aren't settled, since a carrier has a wide orbital, which so small a cell confines. At a charge of 0 the defect can capture an electron from the conduction-band bottom, which frees 0.91 eV. The atoms then move, by 0.9 amu^½ Å in mass-weighted distance, and give 0.12 eV to phonons, so the emission peaks at 0.79 eV. By the forces that set off that motion, the phonons' mean energy is 47 meV, and so the Huang–Rhys factor is 2.5. That makes the band 0.18 eV wide at half its height in the cold, and 0.21 eV at 300 K. The two states' parabolas cross 1.3 eV up, which is the classical barrier to capture without light. Any error in HSE06's gap passes into these energies.", "These further numbers aren't settled. A state at a charge of +1 isn't counted, since a carrier is too loosely held for this method to be trusted on its energy. If it is counted, then by r²SCAN's own states, at +1, 0 and −1, (+1/0) lies 0.03 eV above the valence-band top. A carrier in a wide orbital is counted from its band edge there, and moves with it from r²SCAN to HSE06. The energy of so spread a hole depends on the cell. At its one k-point, the perfect crystal's highest filled level lies 0.16 eV below the valence-band top.", "The remaining notes are on the crystal's structure and ground state.", "At its size, the gap in r²SCAN is typically 20 to 40% too narrow, by our tests, and can be under half the real one."]}, "run_times": {"this_property": ["Our DFT code, r²SCAN single point (2 atoms, 6×6×6 k-mesh): 5 s on 4 vCPUs (Intel Xeon).", "Our DFT code, HSE06 single point with band energies (2 atoms, 7×7×7 k-mesh, bands at 3 k-points): 4 s on 16 vCPUs (Intel Xeon).", "Our DFT code, r²SCAN single point with band energies (2 atoms, 432 k-points, bands at 4 k-points): 5 s on 4 vCPUs (Intel Xeon).", "Our DFT code, r²SCAN DFPT Γ-point phonons, permittivity and Born charges with their ground state (2 atoms, 7×7×7 k-mesh, 12×12×12 k-mesh for the density and further k-points of its own for the field's response): 14 s on 4 vCPUs (Intel Xeon).", "pydefect, finite-size charge corrections, 10 runs: 2 to 3 s each on 4 vCPUs (AMD EPYC), summing to 24 s.", "Its runs, timed or not, include those on the perfect crystal, and any on an element, but not those behind its hull of competing phases."]}}